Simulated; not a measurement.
{"formula": "BiMgTi(PO4)3", "space_group": "R3c", "property": "spin–orbit splittings at the band edges", "method": {"name": "r²SCAN with spin–orbit coupling", "program": "dft", "known_error": "In our tests on 11 semiconductors with no atom heavier than tellurium, r²SCAN's split-off energies were typically 5% under the measured ones (in Carrier and Wei, arXiv:cond-mat/0403409), while its gaps are usually too narrow, and its spin splittings have had only one test against measurement (Sakano et al., arXiv:1205.3005)."}, "notes": ["The bands, and so the gap, were made self-consistent with spin–orbit coupling, with no atom moved.", "Coordinates of k are in the reciprocal axes of the conventional cell."], "structure": {"cell": {"a": 8.891, "c": 19.539}, "sites": [["Bi", "6a", 0, 0, -0.0018], ["Mg", "6a", 0, 0, 0.1604], ["Ti", "6a", 0, 0, 0.3161], ["P", "18b", 0.0063, 0.3226, 0.4192], ["O", "18b", 0.0075, 0.1907, 0.3649], ["O", "18b", 0.014, 0.2621, 0.4901], ["O", "18b", 0.1625, 0.4919, 0.7509], ["O", "18b", 0.1661, 0.0033, 0.7387]], "relaxed_in": "r²SCAN", "starting_structure": "a calculated one from the Materials Project"}, "values": {"r²SCAN_gap_without_the_coupling_eV": 2.13, "r²SCAN_gap_with_the_coupling_eV": 2.12, "valence_top_at": "near k = (0, 0.04, 0.02)", "conduction_bottom_at": "near k = (0.08, 0.08, 0)", "valence_spin_splitting_meV": 6, "valence_spin_splitting_coefficient_α_eV_Å": 0.09, "conduction_spin_splitting_meV": 2, "conduction_spin_splitting_coefficient_α_eV_Å": "under 0.05"}, "ground_state": {"method": "r²SCAN", "program": "dft", "energy_above_hull_meV_per_atom": 102, "magnetic_order": "none"}, "notes_on_the_results": {"notes": ["Without the coupling, neither edge is a threefold level that lies clear of the other bands, so no split-off energy is given.", "Spins at the valence edge: the band's two branches lie 6.3 meV apart. The edge lies 0.035 Å⁻¹ from Γ, where time reversal makes them meet, and 1.4 meV higher than the band there. Near Γ they part by 2αk, with a linear coefficient α of 0.09 eV Å across [0 0 1] and next to nothing along it. The spins circle round the point at right angles to k, in Rashba's pattern. Their component along any one axis makes up at most 50% of their squared length, with each direction of k weighted by its splitting squared. Rashba's pattern makes up 100% of the spins' squared length, with the same weights.", "Spins at the conduction edge: the band's two branches lie 1.5 meV apart. The edge lies 0.118 Å⁻¹ from Γ, where time reversal makes them meet, and 1.5 meV lower than the band there. Near Γ they have no splitting that is linear in k, or one with a coefficient under 0.05 eV Å. The fit gives about 0.008, which is too small to be resolved here.", "The remaining notes are on the crystal's structure and ground state.", "Without spin–orbit coupling, a wide gap in r²SCAN of an oxide of Bi is typically within about 10% of the measured edge of absorption."]}, "run_times": {"this_property": ["r²SCAN+SOC single point with band energies (36 atoms, 3×3×3 k-mesh, with a search for the band edges over many further k-points): 82 s on 16 vCPUs (AMD EPYC)."]}}